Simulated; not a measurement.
{"formula": "K2SeBr6", "space_group": "P4/mnc", "property": "point defect", "of": {"defect": "interstitial H"}, "method": {"name": "r²SCAN+rVV10 supercell at one k-point, searched from several starting structures in PBEsol, corrected for its size, and set against HSE06's band edges", "program": "VASP 6.6.1, with our DFT code for the band edges and the permittivity, and pydefect 0.10.1 for the correction"}, "notes": ["Charges from +1 to −1 were calculated, in a supercell of 54 atoms whose images lie 10.1 Å apart. There, at one mean-value k-point, away from Γ, VASP relaxed twelve defect structures with PBEsol, and then, with r²SCAN+rVV10, the best at each charge that the defect held. A relaxation stops, often at its first step in the second functional, once it is predicted to gain under 4 meV more in the first or 8 meV in the second, and that gain is counted. One that runs out of steps may have up to 50 meV left. The size correction (after Kumagai and Oba) uses a static permittivity of 7.9 to 10.6 by axis.", "The remaining notes are on the crystal's structure and ground state.", "The gap of a halide in r²SCAN+rVV10 is typically 25 to 35% too narrow, by our tests."], "caution": "Some of these results are doubtful; see the notes after them.", "values": {"host_band_gap_eV": 2.48, "stable_charges": [1, 0, -1], "transition_levels": [{"charges": "+1/0", "above_valence_band_eV": 1.35, "below_conduction_band_eV": 1.12, "kind": "electron localised at the defect"}, {"charges": "0/-1", "above_valence_band_eV": null, "below_conduction_band_eV": null}], "formation_energy_with_fermi_level_at_valence_band_top_eV": {"+1": -0.28, "0": 1.07, "-1": 2.91}, "formation_energy_with_fermi_level_in_mid_gap_eV": 0.96, "growth_for_these_energies": {"favours_the_defect": "most", "chemical_potentials_from_elements_at_0_K_eV": {"H": -0.71}, "in_equilibrium_with": ["H₂ gas at 1000 K and 1 bar"]}, "unpaired_electrons": {"+1": 0, "0": 1, "-1": 0}, "capture_of_a_carrier": {"charge_before": 0, "captures": "hole", "zero_phonon_line_eV": 1.35, "relaxation_energy_eV": 0.86, "mean_phonon_energy_meV": 19, "huang_rhys_factor": 45.3, "classical_barrier_to_nonradiative_capture_eV": 0.07, "emission_peak_if_radiative_eV": null, "emission_width_at_300_K_eV": null}}, "structure": {"cell": {"a": 7.163, "c": 10.763}, "sites": [["K", "4d", 0, 0.5, 0.25], ["Se", "2a", 0, 0, 0], ["Br", "4e", 0, 0, 0.2403], ["Br", "8h", 0.2053, 0.2957, 0]], "relaxed_in": "r²SCAN+rVV10", "starting_structure": "a calculated one from the Materials Cloud three-dimensional crystals database, as copied in the data set Massive Atomic Diversity"}, "ground_state": {"method": "r²SCAN+rVV10", "program": "our DFT code", "energy_above_hull_meV_per_atom": 0, "magnetic_order": "none"}, "notes_on_the_results": {"notes": ["Aligned by the mean electrostatic potential, HSE06's valence-band top lies 0.24 eV below r²SCAN+rVV10's, and its conduction-band bottom 0.23 eV above r²SCAN+rVV10's, whose gap is 2.01 eV with the supercell's settings. Unless it is said below, a deep level stays put while those edges move, so its depth changes by that edge's shift.", "At the level (+1/0) the electron is localised in an antibonding orbital around one Se (one with 6 Br neighbours). Its energy is taken from the orbital that it fills, in the distorted cell with that orbital empty, since r²SCAN would spread it out, and moves with the conduction-band bottom from r²SCAN to HSE06. The level (0/−1) isn't settled, since if the localised electron comes out too deep, it comes out too near the conduction band. The crossing (+1/−1) doesn't depend on that, and lies 1.59 eV above the valence-band top.", "At a charge of +1, it has 2 Br at 1.69 to 1.80 Å. At a charge of −1, it has 1 Se at 1.68 Å and 1 Br at 1.70 Å, and 2 Br atoms have moved 0.6 to 0.8 Å away from it. At a charge of 0 the defect has the localised electron. 42% of its orbital is on one Se, with 39% in all on two Br nearby. The Se's 6 bonds to Br, of 2.46 to 2.83 Å, change by between −0.02 and +0.37 Å. Another bond of 1.80 Å, between one Br and one H, lengthens by 0.21 Å.", "At a charge of 0 the defect can capture a hole from the valence-band top, which frees 1.35 eV. The atoms then move, by 9.8 amu^½ Å in mass-weighted distance, and give 0.86 eV to phonons, so the emission peaks at 0.49 eV. Of that relaxation, 0.21 eV is the correction for the cell's size, mostly for the ions' polarisation beyond it. The motion and its forces are only those within the cell. By the forces that set off that motion, the phonons' mean energy is 19 meV, and so the Huang–Rhys factor is 45. That makes the band 0.30 eV wide at half its height in the cold, and 0.51 eV at 300 K. The two states' parabolas cross 0.07 eV up, which is the classical barrier to capture without light. Any error in HSE06's gap passes into these energies. Stiff modes rule the phonons' mean energy, so the Huang–Rhys factor is a lower bound. By these energies so much of what the capture frees goes to phonons that it would hardly give light, so its peak and width are only for information. The hole is taken from its band's edge, though by this method it first traps itself in this crystal, by 0.42 eV, which would lower the zero-phonon line by as much. In our tests in GaN, this method's emission peaks were 0.15 to 0.9 eV too low.", "At a charge of −1 at least one starting structure didn't settle, or rearranged the whole cell, and is left out.", "By this method an electron also traps itself in the perfect crystal, by 0.50 eV, so no more than the rest of its depth binds it to the defect.", "These numbers aren't settled, and are only for information. Counted from the valence-band top, the runs put the level (0/−1) at 1.83 eV.", "H₂ is taken as no richer than at 1000 K and 1 bar, and all else is at 0 K. Steam and hydrogen's other gaseous compounds are counted only as solids at 0 K, so in a crystal that hydrogen reduces easily the true formation energy is higher. With the Fermi level less than 0.28 eV above the valence-band top its energy is below zero, so it would form until it had pushed the Fermi level back.", "The charge 0 is stable by only 0.24 eV, which is within this method's error, so it may not be stable at all. Only its likeliest places were calculated, so a lower one may have been missed. Only the nearest neighbours are listed, so longer bonds may be left out. HSE06 often makes so wide a gap too narrow, by a few tenths of an eV or, in the widest, by over 2 eV, so levels may lie further from one edge or both than is given, and one just inside the true gap may be missed. The edges' error also passes into the formation energies of charged states, and of those with a shallow or localised carrier.", "Another form of this crystal is 2 meV per atom lower, so this one may be unstable to a distortion that this supercell can't hold."], "on_the_method": {"known_error": "This sort of defect wasn't checked systematically, but donors' levels deeper than 0.1 eV were 0.4 eV from measured ones on average, and anion vacancies' 0.6 eV; formation energies were 0.5 eV off for Schottky and Frenkel pairs, nearly all in halides, and a like calculation of neutral oxygen vacancies was 0.8 eV off."}}, "run_times": {"this_property": ["Our DFT code, r²SCAN single point, 2 runs (18 atoms): 12 s (36 k-points) and 15 s (72 k-points) on 4 vCPUs (AMD EPYC).", "Our DFT code, r²SCAN single point with band energies (18 atoms, 36 k-points, bands at 30 k-points): 11 s on 16 vCPUs (AMD EPYC).", "Our DFT code, r²SCAN single point with band energies (18 atoms, 36 k-points, bands at 13 k-points): 17 s on 4 vCPUs (AMD EPYC).", "Our DFT code, HSE06 single point (18 atoms, 32 k-points): 50 s on 32 vCPUs (Intel Xeon).", "Our DFT code, r²SCAN single point with band energies (18 atoms, 32 k-points, bands at 4 k-points): 13 s on 4 vCPUs (Intel Xeon).", "Our DFT code, r²SCAN DFPT Γ-point phonons, permittivity and Born charges with their ground state (18 atoms, 36 k-points, further k-points of its own for the field's response): 88 s on 16 vCPUs (Intel Xeon).", "pydefect, finite-size charge corrections, 17 runs: 2 to 3 s each on 4 vCPUs (AMD EPYC), summing to 39 s.", "Its runs, timed or not, include those on the perfect crystal, and any on an element, but not those behind its hull of competing phases."]}}